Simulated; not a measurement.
{"formula": "CuAu6Zn2", "space_group": "P4_2/mnm", "property": "relaxed structure and formation energy", "method": {"name": "r²SCAN", "program": "dft", "known_error": "On alloys and other crystals with few anions or none in our tests, it missed measured formation enthalpies by 0.05 eV per atom and volumes by 1.5% on average. Its competing phases and elements may have used any of our builds. Put on one zero, their energies agreed within 0.13 meV per atom in nine of ten, but about one magnetic run in fifty ended in another state."}, "notes": ["A learned potential took the relaxation's first steps, and DFT finished it. No distortion of lower symmetry was looked for, except any that an order of spins or orbitals brings, so the crystal may be unstable against one.", "The values with spin–orbit coupling rest on a further run, with no atom moved. All the others leave it out.", "The hull is built from a list of measured and predicted phases of these elements, in the same method. Most of those were relaxed by a learned potential and then loosely by DFT, which in a few left the potential's cell as it was.", "In our tests the cohesive energies of 22 transition metals missed by 0.4 eV per atom on average, and a compound carries its elements' errors in proportion.", "The states at the Fermi level are averaged over about 0.1 eV.", "A label such as Au1 counts that element's sites, in the structure's order.", "The formation energy is relative to fcc Cu, fcc Au and hcp Zn.", "Our list of phases has no other structure of this formula, so none was compared."], "structure": {"cell": {"a": 8.313, "c": 4.173}, "sites": [["Cu", "2a", 0, 0, 0], ["Au", "4f", 0.3621, 0.3621, 0], ["Au", "8i", 0.0147, 0.3225, 0], ["Zn", "4g", 0.3141, 0.6859, 0]], "relaxed_in": "r²SCAN", "before_relaxation": {"source": "a calculated one from the Alexandria database", "space_group": "P4_2/mnm", "cell": {"a": 8.341, "c": 4.312}, "sites": [["Cu", "2a", 0, 0, 0], ["Au", "4f", 0.3634, 0.3634, 0], ["Au", "8i", 0.0151, 0.3231, 0], ["Zn", "4g", 0.3125, 0.6875, 0]]}}, "values": {"formation_energy_eV_per_atom": -0.137, "energy_above_hull_meV_per_atom": 2, "cohesive_energy_eV_per_atom": 3.18, "band_gap_eV": 0.0, "states_at_fermi_level_per_eV_per_atom": 0.27, "unenhanced_sommerfeld_coefficient_mJ_per_K2_per_mol_of_atoms": 0.63, "density_g_per_cm3": 15.85, "volume_Å3_per_atom": 16.02, "magnetic_order": "none", "formation_energy_with_spin_orbit_eV_per_atom": -0.144, "band_gap_with_spin_orbit_eV": 0.0, "states_at_fermi_level_with_spin_orbit_per_eV_per_atom": 0.27, "dimensions_of_bonding": 3, "is_polar": false, "nearest_neighbours_Å": {"Cu–Au": 2.64, "Au–Zn": 2.72}, "neighbours": {"Cu": "8 Au (4 at 2.64 and 4 at 2.68 Å) and 4 Zn at 3.02 Å [cuboctahedron]", "Au1": "2 Cu at 2.64 Å, 4 Zn (2 at 2.72 and 2 at 2.94 Å) and 6 Au (4 at 2.88 and 2 at 2.91 Å)", "Au2": "1 Cu at 2.68 Å, 3 Zn (1 at 2.73 and 2 at 2.77 Å) and 8 Au (2 at 2.88, 1 at 2.91 and 5 at 2.96 Å) [cuboctahedron]", "Zn": "10 Au at 2.72 to 2.94 Å and 2 Cu at 3.02 Å [cuboctahedron]"}, "lowest_mixture_of_other_formulas": [{"formula": "Au3Zn", "space_group": "Cmce", "share_of_atoms": 0.667, "formation_energy_eV_per_atom": -0.149, "structure_is_from": "the Materials Project"}, {"formula": "CuAu2Zn", "space_group": "Fm-3m", "share_of_atoms": 0.222, "formation_energy_eV_per_atom": -0.153, "structure_is_from": "the Materials Project"}, {"formula": "CuAu", "space_group": "P4/mmm", "share_of_atoms": 0.111, "formation_energy_eV_per_atom": -0.055, "structure_is_from": "the Materials Project"}], "energy_above_that_mixture_meV_per_atom": 2}, "notes_on_the_results": {"notes": ["The relaxed crystal is itself among the listed phases, one from Alexandria.", "No lower state came from starting with parallel spins."]}, "run_times": {"relaxation_and_ground_state": ["The learned potential PET-MAD, first guess at the structure, which DFT may not use (18 atoms): 12 s on 4 vCPUs (Intel Xeon).", "r²SCAN single point, 4 runs (18 atoms): from 16 s (108 k-points, light settings) to 35 s (300 k-points) on 4 vCPUs, summing to 98 s.", "r²SCAN single point (18 atoms, 108 k-points, spin-polarised, light settings): 3 s on one H100 GPU.", "r²SCAN relaxation (18 atoms, 160 k-points, 5 steps): 44 s on 4 vCPUs (Intel Xeon Platinum 8488C).", "r²SCAN single point with band energies (18 atoms, 160 k-points, bands at 103 k-points): 2.4 min on 4 vCPUs (Intel Xeon Platinum 8124M).", "r²SCAN single point with density of states (18 atoms, 64 k-points, 512-point k-mesh for the density of states): 76 s on 4 vCPUs (Intel Xeon Platinum 8124M).", "r²SCAN+SOC single point with density of states (18 atoms, 64 k-points, 512-point k-mesh for the density of states): 1.8 min on 4 vCPUs (AMD EPYC 9R45).", "Together these used 32 vCPU-minutes and 3 s of an H100."]}}